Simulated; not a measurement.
{"material": "Pm-3m SrTl(110) on Cmcm Zr₃AlN(001)", "family": "joints between two conductors", "design": {"substrate": "Zr3AlN", "film": "SrTl", "fit": 1}, "method": "One abrupt interface between two stoichiometric slabs in vacuum, at 0 K, with the film strained to the substrate. Indices are on the axes of each space group's standard setting. Each crystal was relaxed beforehand in r²SCAN+rVV10 in VASP. The learned potential PET-MAD ranked its faces and endings, and with D3 chose the arrangement, and but for magnetic metals and some other magnets set the film's thinning and inner displacements and each slab's far face, which DFT holds as they are. r²SCAN+rVV10 in our DFT code (PAW, 480 eV, dipole correction) relaxed up to 6 Å on each side of the interface, and the same atoms of each slab alone, for up to three pairs of endings. The values are those of the pair with the highest work of separation less the cost of its two cuts, which is the potential's less what the bare slabs gain in DFT.", "check_against_measurements": {"summary": "The works were compared with published values for 30 pairs. The 6 pairs of solid elements, whose values rest on estimated surface energies, were 0.27 J/m² off (root mean square), but the 24 of a metal on a carbide, nitride or boride, mostly measured as liquid drops and then raised by 28% (the median by which the solid metals' calculated surface energies exceed their liquids' measured surface tensions), were 1.3 J/m² too high on average, and their differences hardly beat predicting none (1.15 against 1.26 J/m²). The work functions of 41 faces, nearly all of elements, were 0.31 eV off, and 0.11 eV too low on average. Works between other compounds, and the distance, are unchecked. About a fifth of the library was added after this comparison: most of its magnets, ordered alloys and semimetals, every crystal of over 24 atoms, and those with Pr, Nd or a noble gas.", "properties": {"work of separation": {"bar": "missed, with an error in a change of 1.18 J/m², against a bar of 0.45 and 1.44 for predicting no change", "least_change_taken_as_resolved": "1.45 J/m²"}, "contact potential": {"bar": "missed, with an error in a change of 0.41 eV, against a bar of 0.30 and 0.82 for predicting no change", "least_change_taken_as_resolved": "0.45 eV"}}}, "warnings": ["Nothing tests whether the two crystals would react, or whether this interface could be grown. Other faces, endings or oxygen contents can give very different values."], "caution": "Some of these results are doubtful; see the notes after them.", "substrate": {"formula": "Zr3AlN", "space_group": "Cmcm", "lattice_lengths_A": [3.361, 11.527, 8.983], "face": "(001)", "cells_in_the_ending": 1, "outer_planes_before_relaxing": "ZrAl, Zr at 1.9 Å, N at 2.2 Å, Zr at 2.6 Å", "bare_work_function_eV": 3.94}, "film": {"formula": "SrTl", "space_group": "Pm-3m", "lattice_lengths_A": [4.033, 4.033, 4.033], "face": "(110)", "cells_in_the_ending": 1, "outer_planes_before_relaxing": "SrTl, SrTl at 2.9 Å", "note": "The lattice lengths are the unstrained crystal's, and the bare levels the strained film's.", "bare_work_function_eV": 3.16}, "fit": "5 cells of SrTl(110) on 6 of Zr₃AlN(001), with [1-12] along [100], in 116.2 Å² and 140 atoms; the film is strained by +2.1% and −1.0% in the plane and −0.3% along its normal", "values": {"work_of_separation_J_per_m2": 1.69, "shortest_distance_across_A": 2.81, "contact_potential_eV": -0.77}, "standard_errors": {"work_of_separation_J_per_m2": 0.05, "contact_potential_eV": 0.18, "shortest_distance_across_A": 0.03}, "definitions": {"work_of_separation_J_per_m2": "The energy to part the interface into two relaxed slabs, with the film still strained.", "shortest_distance_across_A": "The shortest distance between an atom of the substrate and one of the film.", "contact_potential_eV": "The film's work function less the substrate's, on the bare faces that join.", "standard_errors": "Rough allowances for tied endings, a field in a slab, charge in r²SCAN's bands or a semimetal's gap on the k-mesh. They aren't statistical, and leave out the method's own error."}, "search": ["the learned potential PET-MAD, with D3's dispersion, relaxed 32 placings of 2 pairs of endings, and has a work of separation of 1.70 J/m² for this one", "Zr₃AlN ends, before relaxing and in one cell of its face, in ZrAl, Zr at 1.9 Å, N at 2.2 Å, Zr at 2.6 Å", "SrTl ends, before relaxing and in one cell of its face, in SrTl, SrTl at 2.9 Å"], "other_endings": ["in the same DFT with Zr₃AlN ending in Zr, N at 0.4 Å, Zr at 0.8 Å, ZrAl at 2.6 Å, which ranks 0.08 J/m² behind: contact potential −0.42 eV and work of separation 1.59 J/m² (its joined cell's furthest atom, of Tl, moved 0.69 Å)", "another pair of endings ties with the first, in this ranking or in the potential's alone, so its values could have come first"], "bonding": "shortest distance across 2.81 Å (Tl–Al, the film's atom first); contacts within 1.17 times their covalent radii and 0.7 Å of both atoms' shortest: Tl–Al 4.3 per nm² at 2.81–2.95 Å, Tl–Zr 8.6 per nm² at 3.01–3.47 Å, Sr–Al 5.2 per nm² at 3.18–3.49 Å, Sr–Zr 4.3 per nm² at 3.35–3.73 Å", "structure": {"cell_A": [[-10.083, 0.0, 0.0], [3.361, -11.527, 0.0], [0.0, 0.0, 40.32]], "symbols": "Zr N Zr Zr Al Zr N Zr Zr Al Zr N Zr Zr Al Zr N Zr Zr Al Zr N Zr Zr Al Zr N Zr Zr Al Zr N Zr Zr Al Zr N Zr Zr Al Zr N Zr Zr Al Zr N Zr Zr Al Zr N Zr Zr Al Zr N Zr Zr Al Zr N Zr Zr Al Zr N Zr Zr Al Zr N Zr Zr Al Zr N Zr Zr Al Zr N Zr Zr Al Zr N Zr Zr Al Sr Tl Sr Tl Sr Tl Sr Tl Sr Tl Sr Tl Sr Tl Sr Tl Sr Tl Sr Tl Sr Tl Sr Tl Sr Tl Sr Tl Sr Tl Sr Tl Sr Tl Sr Tl Sr Tl Sr Tl Sr Tl Sr Tl Sr Tl Sr Tl Sr Tl", "substrate_atoms": 90, "positions_from_the_learned_potential_A": [[-0.0, -7.25, 7.34], [-6.73, -0.11, 7.58], [-1.68, -10.14, 8.03], [-1.68, -6.32, 9.9], [0.0, -8.65, 9.85], [-1.68, -10.06, 11.73], [-6.72, 0.0, 12.12], [0.0, -7.23, 12.5], [0.01, -10.99, 14.35], [-1.7, -8.68, 14.34], [-0.02, -7.24, 16.18], [-6.72, -0.03, 16.58], [-1.69, -10.08, 16.89], [-1.71, -6.19, 18.74], [-0.17, -8.68, 18.79], [-1.68, -1.49, 7.34], [-5.05, -5.87, 7.58], [-3.36, -4.38, 8.03], [-3.36, -0.55, 9.9], [-1.68, -2.89, 9.85], [-3.36, -4.3, 11.73], [-5.04, -5.76, 12.12], [-1.68, -1.46, 12.5], [-1.68, -5.21, 14.35], [-3.36, -2.9, 14.35], [-1.68, -1.46, 16.22], [-5.04, -5.77, 16.55], [-3.38, -4.26, 16.98], [-3.34, -0.55, 18.73], [-1.65, -2.89, 18.9], [-6.72, -7.25, 7.34], [-3.37, -0.11, 7.58], [1.68, -10.14, 8.03], [1.68, -6.32, 9.9], [-6.72, -8.65, 9.85], [1.68, -10.06, 11.73], [-3.36, 0.0, 12.12], [-6.72, -7.23, 12.5], [-6.71, -10.99, 14.36], [1.69, -8.68, 14.34], [-6.71, -7.25, 16.21], [-3.36, -0.01, 16.56], [1.68, -10.03, 17.0], [1.58, -6.36, 18.67], [-6.6, -8.57, 18.87], [-8.4, -1.49, 7.34], [-1.69, -5.87, 7.58], [-0.0, -4.38, 8.03], [0.0, -0.55, 9.9], [-8.4, -2.89, 9.85], [-0.0, -4.3, 11.73], [-1.68, -5.76, 12.12], [-8.4, -1.46, 12.5], [-8.41, -5.23, 14.35], [0.01, -2.9, 14.36], [-8.39, -1.49, 16.26], [-1.69, -5.75, 16.56], [0.0, -4.28, 16.97], [0.04, -0.49, 18.68], [-8.35, -2.97, 18.94], [-3.36, -7.25, 7.34], [-0.01, -0.11, 7.58], [-5.04, -10.14, 8.03], [-5.04, -6.32, 9.9], [-3.36, -8.65, 9.85], [-5.04, -10.06, 11.73], [0.0, 0.0, 12.12], [-3.36, -7.23, 12.5], [-3.37, -11.01, 14.35], [-5.03, -8.68, 14.36], [-3.36, -7.23, 16.24], [-6.7, -11.52, 16.56], [-5.0, -10.04, 17.0], [-4.98, -6.25, 18.74], [-3.22, -8.67, 18.93], [-5.04, -1.49, 7.34], [1.67, -5.87, 7.58], [-6.73, -4.38, 8.03], [-6.72, -0.55, 9.9], [-5.04, -2.89, 9.85], [-6.72, -4.3, 11.73], [1.68, -5.76, 12.12], [-5.04, -1.46, 12.5], [-5.04, -5.22, 14.34], [-6.73, -2.9, 14.35], [-5.04, -1.49, 16.22], [1.66, -5.79, 16.55], [-6.74, -4.32, 16.93], [-6.69, -0.49, 18.78], [-5.17, -2.92, 18.82], [-0.57, -7.9, 32.98], [-7.29, -9.05, 32.76], [1.12, -10.2, 29.99], [1.12, -6.74, 30.17], [-0.57, -7.9, 27.2], [-7.29, -9.05, 27.2], [1.08, -10.24, 24.21], [1.21, -6.77, 24.53], [-0.45, -7.68, 21.79], [1.73, -10.02, 20.53], [-0.57, -0.99, 32.98], [-7.29, -2.14, 32.76], [-8.97, -3.29, 29.99], [-5.61, -11.35, 30.17], [-0.57, -0.98, 27.2], [-7.29, -2.13, 27.2], [-8.94, -3.37, 24.35], [-5.61, -11.35, 24.48], [-0.59, -1.35, 21.83], [-7.32, -1.96, 21.45], [-7.29, -5.6, 32.98], [-3.93, -6.75, 32.76], [-5.61, -7.9, 29.99], [-5.61, -4.44, 30.17], [-7.29, -5.59, 27.2], [-3.93, -6.74, 27.2], [-5.6, -7.83, 24.45], [-5.52, -4.39, 24.49], [-6.99, -5.47, 21.63], [-3.7, -6.83, 21.42], [-3.93, -10.21, 32.98], [-0.56, -11.36, 32.76], [-5.61, -0.98, 29.99], [-2.24, -9.05, 30.17], [-3.93, -10.2, 27.2], [-0.57, -11.36, 27.2], [-5.67, -0.99, 24.26], [-2.44, -9.13, 24.1], [-4.86, -9.98, 21.43], [-1.46, -10.96, 21.19], [-3.93, -3.29, 32.98], [-0.56, -4.44, 32.76], [-2.25, -5.59, 29.99], [-2.24, -2.13, 30.17], [-3.93, -3.29, 27.2], [-0.57, -4.44, 27.2], [-2.23, -5.61, 24.41], [-2.36, -2.15, 24.52], [-3.65, -3.45, 21.52], [-0.04, -4.51, 20.76]], "relaxed_positions_A": [[-0.0, -7.25, 7.34], [-6.73, -0.11, 7.58], [-1.68, -10.14, 8.03], [-1.68, -6.32, 9.9], [0.0, -8.65, 9.85], [-1.68, -10.06, 11.73], [-6.72, 0.0, 12.12], [0.0, -7.23, 12.5], [-0.0, -11.01, 14.36], [-1.7, -8.69, 14.35], [-0.02, -7.22, 16.2], [-6.71, -0.02, 16.6], [-1.68, -10.07, 16.91], [-1.7, -6.18, 18.78], [-0.17, -8.64, 18.82], [-1.68, -1.49, 7.34], [-5.05, -5.87, 7.58], [-3.36, -4.38, 8.03], [-3.36, -0.55, 9.9], [-1.68, -2.89, 9.85], [-3.36, -4.3, 11.73], [-5.04, -5.76, 12.12], [-1.68, -1.46, 12.5], [-1.68, -5.23, 14.36], [-3.36, -2.91, 14.36], [-1.68, -1.45, 16.23], [-5.04, -5.77, 16.58], [-3.37, -4.26, 16.98], [-3.34, -0.55, 18.77], [-1.68, -2.86, 18.93], [-6.72, -7.25, 7.34], [-3.37, -0.11, 7.58], [1.68, -10.14, 8.03], [1.68, -6.32, 9.9], [-6.72, -8.65, 9.85], [1.68, -10.06, 11.73], [-3.36, 0.0, 12.12], [-6.72, -7.23, 12.5], [-6.71, -11.0, 14.37], [1.68, -8.69, 14.36], [-6.71, -7.24, 16.22], [-3.36, -0.0, 16.59], [1.68, -10.01, 17.02], [1.6, -6.36, 18.7], [-6.6, -8.55, 18.87], [-8.4, -1.49, 7.34], [-1.69, -5.87, 7.58], [-0.0, -4.38, 8.03], [0.0, -0.55, 9.9], [-8.4, -2.89, 9.85], [-0.0, -4.3, 11.73], [-1.68, -5.76, 12.12], [-8.4, -1.46, 12.5], [-8.4, -5.25, 14.35], [0.01, -2.91, 14.36], [-8.38, -1.47, 16.26], [-1.68, -5.75, 16.58], [0.01, -4.26, 16.98], [0.04, -0.5, 18.71], [-8.34, -2.93, 18.92], [-3.36, -7.25, 7.34], [-0.01, -0.11, 7.58], [-5.04, -10.14, 8.03], [-5.04, -6.32, 9.9], [-3.36, -8.65, 9.85], [-5.04, -10.06, 11.73], [0.0, 0.0, 12.12], [-3.36, -7.23, 12.5], [-3.36, -11.03, 14.36], [-5.03, -8.69, 14.36], [-3.35, -7.22, 16.25], [-6.71, -11.51, 16.58], [-5.0, -10.03, 17.0], [-4.96, -6.26, 18.78], [-3.22, -8.64, 18.92], [-5.04, -1.49, 7.34], [1.67, -5.87, 7.58], [-6.73, -4.38, 8.03], [-6.72, -0.55, 9.9], [-5.04, -2.89, 9.85], [-6.72, -4.3, 11.73], [1.68, -5.76, 12.12], [-5.04, -1.46, 12.5], [-5.04, -5.25, 14.36], [-6.72, -2.92, 14.36], [-5.04, -1.48, 16.24], [1.67, -5.78, 16.57], [-6.73, -4.31, 16.95], [-6.69, -0.49, 18.81], [-5.13, -2.92, 18.85], [-0.56, -7.9, 33.02], [-7.28, -9.05, 32.8], [1.12, -10.2, 30.04], [1.12, -6.74, 30.21], [-0.56, -7.89, 27.25], [-7.28, -9.04, 27.25], [1.07, -10.23, 24.25], [1.2, -6.78, 24.59], [-0.45, -7.66, 21.85], [1.73, -10.03, 20.49], [-0.56, -0.98, 33.02], [-7.28, -2.13, 32.8], [-8.96, -3.28, 30.04], [-5.6, -11.35, 30.21], [-0.56, -0.98, 27.25], [-7.28, -2.13, 27.25], [-8.92, -3.36, 24.41], [-5.61, -11.32, 24.54], [-0.61, -1.36, 21.89], [-7.33, -1.98, 21.44], [-7.28, -5.59, 33.02], [-3.92, -6.74, 32.8], [-5.6, -7.89, 30.04], [-5.6, -4.43, 30.21], [-7.28, -5.59, 27.25], [-3.92, -6.74, 27.25], [-5.6, -7.81, 24.51], [-5.52, -4.38, 24.56], [-6.98, -5.48, 21.67], [-3.72, -6.84, 21.46], [-3.92, -10.2, 33.02], [-0.56, -11.35, 32.8], [-5.6, -0.98, 30.04], [-2.24, -9.04, 30.21], [-3.92, -10.2, 27.25], [-0.56, -11.35, 27.25], [-5.68, -0.97, 24.26], [-2.47, -9.12, 24.12], [-4.91, -9.95, 21.47], [-1.46, -10.94, 21.19], [-3.92, -3.29, 33.02], [-0.56, -4.44, 32.8], [-2.24, -5.59, 30.04], [-2.24, -2.13, 30.21], [-3.92, -3.28, 27.25], [-0.56, -4.43, 27.25], [-2.23, -5.62, 24.46], [-2.37, -2.15, 24.57], [-3.62, -3.47, 21.59], [-0.01, -4.47, 20.72]], "largest_force_eV_per_A": 0.018}, "notes_on_the_results": {"warnings": ["The joined cell has rearranged, moving an atom of Tl in SrTl by 1.8 Å, and another search could end elsewhere."]}, "run_times": ["structure search with the learned potential PET-MAD and D3 (140 atoms): 125 s on 16 vCPUs (Intel Xeon).", "r²SCAN+rVV10 relaxation of a slab in our DFT code, 5 runs (50 to 140 atoms): 16 to 347 s each on 16 vCPUs (AMD EPYC, Intel Xeon).", "r²SCAN+rVV10 single point of a slab in our DFT code, 2 runs (140 atoms): 162 to 215 s each on 60 vCPUs (AMD EPYC).", "r²SCAN+rVV10 single point of a slab in our DFT code, 3 runs (50 to 90 atoms): 33 to 292 s each on 16 vCPUs (AMD EPYC, Intel Xeon)."]}